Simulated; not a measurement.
{"material": "amorphous SnO₂", "defect": "O vacancy", "method": "These results are calculated by density functional theory, in the hybrid HSE06 unless a key names another functional. The film is modelled by 6 periodic cells, with no surface, which were chosen from 8 for a low energy and a wide gap. First the learned potential PET-MAD-S 1.6 quenched them from the melt at about 60 K/ps, with springs to keep hot anions from pairing. r²SCAN then aged each by keeping whichever of over 100 local disturbances lowered it, and r²SCAN+rVV10 relaxed it to zero stress. Plain r²SCAN then relaxed its atoms once more. Each site is a random O atom of a cell. The film only relaxes about the defect, and isn't melted or annealed with it. The search can move the defect by a bond or more, and to another place at each charge. Our plane-wave PAW DFT code relaxed each charge at fixed volume and spin, first in r²SCAN (500 eV) from distorted starts and from the neighbouring charges' structures, and then in HSE06 (450 eV) from the best of those, at the k-point (¼, ¼, ¼), with Γ too for the band edges. Spin–orbit coupling and zero-point motion are left out. Charged cells have Kumagai and Oba's correction, and vertical levels that of Gake et al., both in our own code, with the film's dielectric constants from perturbation theory in r²SCAN, at Γ in one to three of its cells.", "known_error": "In our tests, mostly on vacancies, H and main-group guests in oxides and nitrides, a site's thermodynamic level in HSE06 moved by 0.05 eV in VASP at the same structures (root mean square), by 0.2 in a cell four times as large, and by 0.2 with 60% more starts, which moved a mean of six sites by 0.1. Most hardly moved, and a few by 1 eV or more. Those starts moved HSE06's vertical levels by 0.4 eV, and formation energies in both HSE06 and r²SCAN by 0.2, apart from two sites in Si₃N₄. Where we compared them, HSE06's gaps of such cells lay from about 1.5 eV under measured ones (SiO₂ and AlN) to about 1 over (Nb₂O₅), so whether a level near an edge is in a real film's gap isn't settled.", "check_against_measurements": "In HSE06, eleven vertical levels in amorphous oxides were 0.9 eV from measured absorption, photoemission and detrapping energies (root mean square), which misses our bar of 0.6, though an absorption also has the attraction that these leave out. The error in a change was 1.2 eV, against 2.1 for predicting none. HSE06's thermodynamic levels in two silicate glasses failed against redox potentials in melts: under 80% of pairs were in order, and changes were worse than predicting none. A melt compensates each charge and these cells don't, and the errors follow the defect's charge, by about 1 eV for each unit.", "definitions": "A level is the Fermi level at which two relaxed charges are equal in energy, whatever barrier lies between them. A vertical level keeps the atoms of its first charge, and has no attraction between electron and hole. Each method's edges are its own highest filled and lowest empty levels of the same cell with nothing added. They can be tail states, and they and the film's own traps can lie on the miscoordinated atoms that a fast quench leaves. U is the level at which a charge gains an electron less that at which it loses one. It is given only at sites where every carrier is on or beside the defect, so its mean needn't be the difference of the mean levels. A carrier counts as spread if under about half of it lies in a sphere of 15 atoms' volume. So small a cell can't hold a shallow, hydrogen-like state. A state with no unpaired electron is spin-restricted. Each method has its own state of each charge, which is the lowest that it found, except that one with a spread carrier has to be 0.7 eV lower to count, and one with a carrier trapped elsewhere 0.5 eV. Charges that weren't tried can be lower, as the film itself can trap further carriers. A bond is any contact within 0.45 Å of the covalent radii's sum that no third atom bridges at over 80°. Formation energies have the Fermi level at the method's own valence edge, and exchange atoms with O₂ molecules. They leave out what the glass itself gained, where undoing the defect shows a gain. That as first relaxed is of the vacancy where it was made, with no search. An atom's spin or share is that in its Voronoi cell.", "charges_tried": ["+2", "+1", "0", "−1", "−2"], "site": "6 of 6", "place_angstrom": [4.86, 1.07, 2.82], "bonds_of_the_O_that_was_there_in_r2scan": "Sn at 1.98, Sn at 2.03, Sn at 2.15 Å", "the_host_cells_atoms_by_number_of_bonds_in_r2scan": {"O": {"2": 8, "3": 61, "4": 1}, "Sn": {"5": 7, "6": 28}}, "structure_before_relaxing_made_from_the_r2scan_host": {"lattice_angstrom": [[11.036, -0.02, -0.331], [-0.02, 10.767, -0.171], [-0.331, -0.171, 11.378]], "positions_angstrom": {"O1": [4.85, 9.28, 6.89], "O2": [3.89, 9.91, 4.09], "O3": [2.71, 6.24, 3.47], "O4": [9.47, 9.41, 8.02], "O5": [6.16, 4.84, 8.57], "O6": [8.44, 7.43, 4.58], "O7": [1.76, 2.31, 2.91], "O8": [10.11, 1.2, 3.82], "O9": [5.57, 9.32, 1.49], "O10": [2.18, 9.19, 8.8], "O11": [1.41, 1.11, 9.73], "O12": [7.77, 2.54, 9.96], "O13": [6.33, 2.31, 7.04], "O14": [0.44, 9.58, 10.88], "O15": [3.7, 8.34, 10.75], "O16": [6.9, 0.8, 0.77], "O17": [3.95, 3.95, 4.07], "O18": [7.13, 0.04, 8.0], "O19": [1.82, 6.3, 9.83], "O20": [2.27, 10.71, 1.93], "O21": [5.94, 9.47, 9.78], "O22": [2.13, 7.87, 5.91], "O23": [10.85, 1.7, 0.72], "O24": [-0.2, 7.07, 3.4], "O25": [8.54, 2.58, 1.86], "O26": [10.04, 9.32, 5.06], "O27": [0.37, 2.41, 6.87], "O28": [5.15, 2.22, 10.38], "O29": [0.41, 4.64, 2.21], "O30": [4.96, 6.5, 1.28], "O31": [3.71, 0.07, 11.08], "O32": [8.27, 8.08, 1.56], "O33": [3.18, 2.52, 0.39], "O34": [0.71, 10.38, 7.2], "O35": [2.19, 5.55, 7.22], "O36": [7.56, 7.76, 10.46], "O37": [3.95, 7.14, 8.32], "O38": [6.51, 0.27, 5.11], "O39": [2.63, 3.28, 8.81], "O40": [7.45, 5.03, 0.3], "O41": [5.82, 8.35, 4.37], "O42": [4.09, 4.14, 6.58], "O43": [0.75, 4.85, 5.16], "O44": [4.21, 1.64, 5.51], "O45": [4.13, 0.46, 8.41], "O46": [6.8, 5.04, 5.98], "O47": [0.28, 3.77, 10.74], "O48": [0.1, 4.55, 8.33], "O49": [8.9, 5.67, 9.53], "O50": [8.75, 3.62, 7.44], "O51": [8.96, 1.18, 6.1], "O52": [8.42, 10.25, 10.65], "O53": [2.62, 5.11, 1.09], "O54": [7.68, 7.57, 7.45], "O55": [9.31, 3.83, 4.5], "O56": [1.39, 0.34, 4.61], "O57": [9.99, 1.33, 8.86], "O58": [6.19, 5.39, 3.31], "O59": [2.34, 7.82, 1.09], "O60": [9.43, 5.92, 6.42], "O61": [4.3, 4.95, 10.26], "O62": [8.78, 5.51, 2.22], "O63": [4.53, 6.48, 5.41], "O64": [-0.05, 7.38, 8.27], "O65": [10.6, 9.62, 1.99], "O66": [6.87, 2.84, 3.99], "O67": [7.91, 10.31, 2.98], "O68": [10.82, 6.63, 0.1], "O69": [5.52, 3.57, 1.5], "Sn70": [4.28, 5.11, 2.45], "Sn71": [-0.12, 5.76, 9.91], "Sn72": [5.42, 0.49, 6.83], "Sn73": [8.78, 6.56, 0.27], "Sn74": [3.81, 5.01, 8.33], "Sn75": [3.31, 1.68, 9.77], "Sn76": [8.8, 1.57, 0.14], "Sn77": [7.35, 4.09, 2.28], "Sn78": [3.29, 6.45, 11.25], "Sn79": [0.55, 2.72, 8.95], "Sn80": [5.83, 10.04, 3.29], "Sn81": [1.43, 3.25, 1.09], "Sn82": [8.2, 1.77, 7.95], "Sn83": [-0.12, 0.58, 5.96], "Sn84": [6.14, 3.91, 10.3], "Sn85": [9.55, 7.96, 6.49], "Sn86": [3.93, 8.38, 5.34], "Sn87": [5.52, 3.35, 5.45], "Sn88": [7.88, 5.45, 7.72], "Sn89": [11.24, 10.25, 8.74], "Sn90": [9.36, 8.68, 3.19], "Sn91": [6.6, 6.61, 4.8], "Sn92": [8.15, 1.3, 4.24], "Sn93": [7.17, 9.48, 0.36], "Sn94": [10.37, 4.1, 6.19], "Sn95": [4.18, 9.2, 8.94], "Sn96": [2.78, 5.3, 5.3], "Sn97": [0.42, 0.61, 2.7], "Sn98": [1.91, 7.44, 7.88], "Sn99": [3.13, 1.02, 3.88], "Sn100": [5.05, 1.63, 0.93], "Sn101": [2.59, 9.67, 0.28], "Sn102": [7.71, 9.14, 8.89], "Sn103": [1.22, 6.54, 2.03], "Sn104": [10.31, 5.11, 3.42]}}, "gap_in_hse06_ev": 2.37, "gap_in_r2scan_ev": 1.29, "levels": [{"charges": "+2/+1", "above_valence_edge_in_hse06_ev": null, "below_conduction_edge_in_hse06_ev": null, "notes_on_hse06": ["Here there is no value, as a carrier is spread over the cell at charge +1."]}, {"charges": "+1/0", "above_valence_edge_in_hse06_ev": null, "below_conduction_edge_in_hse06_ev": null, "notes_on_hse06": ["Here there is no value, as a carrier is spread over the cell at charge +1."]}, {"charges": "0/−1", "above_valence_edge_in_hse06_ev": null, "below_conduction_edge_in_hse06_ev": null, "notes_on_hse06": ["Here there is no value, as a carrier is spread over the cell at charge −1."]}, {"charges": "−1/−2", "above_valence_edge_in_hse06_ev": null, "below_conduction_edge_in_hse06_ev": null, "notes_on_hse06": ["Here there is no value, as a carrier is spread over the cell at charge −1 and −2."]}, {"charges": "+2/0", "above_valence_edge_in_hse06_ev": 3.0, "below_conduction_edge_in_hse06_ev": -0.63, "notes_on_hse06": ["Here it lies above the conduction edge, so charge 0 is at best metastable."]}], "vertical_levels": [{"from_charge": "0", "to_charge": "+1", "above_valence_edge_in_hse06_ev": 0.82, "below_conduction_edge_in_hse06_ev": 1.55}], "neutral_formation_energy_as_first_relaxed_in_hse06_ev": 3.29, "states_in_hse06": [{"charge": "+2", "unpaired_electrons": 0, "lowest_of_the_charges_tried_at_fermi_levels": "throughout the gap", "formation_energy_in_hse06_ev": -3.74, "formation_energy_in_r2scan_ev": -1.71, "correction_included_in_hse06_ev": 0.28, "O_atoms_that_moved_over_1.2_angstrom_and_may_have_moved_the_defect": 2, "unpaired_electrons_tried_in_either_method": [0], "starts": {"HSE06": 1, "r²SCAN": 8}, "largest_force_ev_per_angstrom": 0.01, "relaxed_positions_of_atoms_that_moved_over_0.15_angstrom": {"O1": [4.83, 9.31, 6.71], "O2": [3.89, 9.88, 3.91], "O4": [9.43, 9.64, 8.03], "O9": [4.75, 11.91, 2.69], "O10": [2.32, 9.16, 8.39], "O11": [1.36, 0.98, 9.87], "O12": [7.68, 2.84, 9.8], "O13": [6.31, 2.36, 6.85], "O14": [0.47, 9.38, 10.76], "O15": [3.51, 8.34, 10.61], "O16": [6.33, -0.2, 1.37], "O17": [4.04, 4.01, 3.96], "O18": [7.06, 0.22, 8.07], "O19": [1.56, 6.3, 9.82], "O20": [2.13, 10.6, 1.96], "O21": [5.97, 8.99, 9.67], "O22": [2.32, 7.55, 5.81], "O23": [11.08, 1.69, 0.76], "O25": [8.39, 2.55, 1.25], "O27": [0.35, 2.57, 6.57], "O28": [5.19, 2.09, 10.48], "O29": [0.59, 4.62, 2.42], "O30": [4.9, 6.54, 1.13], "O31": [3.67, 0.03, 11.24], "O32": [8.25, 8.01, 1.79], "O34": [0.65, 11.11, 7.41], "O35": [2.15, 5.37, 7.27], "O36": [8.27, 8.3, 10.73], "O37": [3.91, 6.97, 8.35], "O39": [2.69, 3.02, 8.68], "O40": [7.35, 5.24, 0.26], "O41": [5.82, 8.31, 3.93], "O42": [4.11, 4.22, 6.43], "O43": [0.74, 5.09, 5.23], "O47": [-0.16, 3.59, 11.1], "O48": [0.1, 4.25, 8.52], "O50": [8.67, 3.76, 7.35], "O52": [8.31, 10.88, 10.67], "O54": [7.68, 7.67, 7.6], "O55": [9.3, 4.04, 4.59], "O56": [1.3, 0.2, 4.6], "O57": [9.84, 1.65, 8.98], "O58": [6.3, 5.37, 3.16], "O60": [9.55, 6.08, 6.75], "O61": [4.13, 4.81, 10.23], "O62": [8.92, 5.42, 2.11], "O63": [4.67, 6.53, 5.29], "O64": [0.12, 8.0, 7.91], "O65": [10.18, 9.81, 1.82], "O66": [6.96, 2.82, 3.85], "O68": [10.82, 6.52, 0.21], "Sn71": [-0.2, 5.37, 10.15], "Sn74": [3.86, 4.85, 8.26], "Sn75": [3.3, 1.54, 9.86], "Sn76": [9.5, 2.19, -0.42], "Sn77": [7.46, 4.06, 2.12], "Sn78": [3.19, 6.44, 11.11], "Sn79": [0.68, 2.31, 8.56], "Sn80": [5.85, 10.14, 3.16], "Sn82": [8.09, 1.96, 7.92], "Sn85": [9.41, 8.1, 6.58], "Sn86": [4.0, 8.37, 5.16], "Sn87": [5.54, 3.43, 5.3], "Sn89": [11.45, 9.84, 8.57], "Sn90": [9.46, 8.61, 3.33], "Sn91": [6.63, 6.62, 4.63], "Sn93": [8.24, 9.87, 0.84], "Sn94": [10.37, 4.3, 6.28], "Sn95": [4.27, 9.05, 8.81], "Sn98": [1.94, 7.26, 7.83], "Sn102": [7.74, 9.4, 9.04]}}, {"charge": "+1", "unpaired_electrons": 1, "carriers": "some spread over the cell", "O_atoms_that_moved_over_1.2_angstrom_and_may_have_moved_the_defect": 2, "atoms_with_most_spin": [{"atom": "Sn87", "spin": 0.03, "from_where_the_vacancy_was_made_angstrom": 3.5, "bonds": "O at 1.98, O at 2.04, O at 2.10, O at 2.12, O at 2.23, O at 2.27 Å"}], "other_minima": [{"uncorrected_energy_over_this_in_hse06_ev": 1.25, "unpaired_electrons": 1, "carriers": "on or beside the defect"}], "unpaired_electrons_tried_in_either_method": [1], "starts": {"HSE06": 4, "r²SCAN": 20}, "largest_force_ev_per_angstrom": 0.004, "relaxed_positions_of_atoms_that_moved_over_0.15_angstrom": {"O1": [4.82, 9.3, 6.72], "O2": [3.88, 9.88, 3.92], "O4": [9.44, 9.65, 8.03], "O9": [4.75, 11.91, 2.7], "O10": [2.31, 9.16, 8.39], "O11": [1.36, 0.97, 9.87], "O12": [7.68, 2.83, 9.79], "O13": [6.3, 2.35, 6.87], "O14": [0.46, 9.37, 10.76], "O15": [3.51, 8.34, 10.6], "O16": [6.34, -0.19, 1.37], "O18": [7.06, 0.21, 8.06], "O19": [1.56, 6.3, 9.81], "O20": [2.12, 10.6, 1.96], "O21": [5.97, 8.99, 9.67], "O22": [2.3, 7.56, 5.81], "O23": [11.08, 1.69, 0.76], "O25": [8.39, 2.55, 1.24], "O27": [0.35, 2.57, 6.56], "O28": [5.19, 2.09, 10.48], "O29": [0.59, 4.62, 2.42], "O30": [4.9, 6.55, 1.13], "O31": [3.67, 0.03, 11.24], "O32": [8.24, 8.01, 1.79], "O34": [0.66, 11.11, 7.4], "O35": [2.15, 5.37, 7.27], "O36": [8.27, 8.3, 10.73], "O37": [3.91, 6.97, 8.34], "O39": [2.68, 3.01, 8.69], "O40": [7.34, 5.24, 0.26], "O41": [5.81, 8.31, 3.94], "O42": [4.1, 4.21, 6.43], "O43": [0.73, 5.08, 5.23], "O47": [-0.16, 3.59, 11.1], "O48": [0.1, 4.25, 8.52], "O50": [8.67, 3.76, 7.35], "O52": [8.31, 10.89, 10.65], "O54": [7.69, 7.68, 7.61], "O55": [9.3, 4.04, 4.59], "O56": [1.3, 0.2, 4.6], "O57": [9.84, 1.66, 8.98], "O58": [6.3, 5.38, 3.16], "O60": [9.55, 6.08, 6.75], "O61": [4.12, 4.81, 10.23], "O62": [8.92, 5.42, 2.11], "O63": [4.66, 6.53, 5.3], "O64": [0.12, 8.0, 7.92], "O65": [10.18, 9.81, 1.81], "O66": [6.95, 2.82, 3.85], "O68": [10.82, 6.52, 0.21], "Sn71": [-0.2, 5.37, 10.15], "Sn74": [3.86, 4.86, 8.26], "Sn75": [3.29, 1.53, 9.87], "Sn76": [9.5, 2.19, -0.43], "Sn77": [7.45, 4.06, 2.12], "Sn78": [3.19, 6.45, 11.12], "Sn79": [0.68, 2.31, 8.55], "Sn80": [5.84, 10.14, 3.17], "Sn82": [8.09, 1.96, 7.92], "Sn85": [9.41, 8.1, 6.58], "Sn86": [3.99, 8.37, 5.16], "Sn87": [5.53, 3.42, 5.31], "Sn89": [11.45, 9.85, 8.57], "Sn90": [9.45, 8.61, 3.33], "Sn91": [6.62, 6.62, 4.64], "Sn93": [8.24, 9.87, 0.84], "Sn94": [10.37, 4.3, 6.28], "Sn95": [4.27, 9.05, 8.81], "Sn98": [1.94, 7.26, 7.84], "Sn102": [7.74, 9.39, 9.04]}}, {"charge": "0", "unpaired_electrons": 0, "carriers": "on or beside the defect", "formation_energy_in_hse06_ev": 2.26, "O_atoms_that_moved_over_1.2_angstrom_and_may_have_moved_the_defect": 3, "other_minima": [{"uncorrected_energy_over_this_in_hse06_ev": -0.45, "unpaired_electrons": 0, "carriers": "some spread over the cell"}, {"uncorrected_energy_over_this_in_hse06_ev": 1.03, "unpaired_electrons": 0}], "unpaired_electrons_tried_in_either_method": [0, 2], "starts": {"HSE06": 3, "r²SCAN": 32}, "largest_force_ev_per_angstrom": 0.009, "relaxed_positions_of_atoms_that_moved_over_0.15_angstrom": {"O1": [4.83, 9.31, 6.72], "O2": [3.85, 9.77, 3.92], "O4": [9.41, 9.63, 8.05], "O5": [6.12, 5.02, 8.72], "O6": [8.43, 7.47, 4.75], "O9": [4.82, 11.65, 2.47], "O10": [2.26, 9.14, 8.61], "O11": [1.25, 0.96, 9.73], "O12": [7.5, 2.72, 9.93], "O13": [6.32, 2.3, 6.77], "O14": [0.35, 9.41, 10.76], "O16": [6.27, -0.89, 1.37], "O17": [4.07, 3.98, 3.93], "O18": [7.02, 0.19, 8.08], "O19": [1.63, 6.44, 9.89], "O20": [2.07, 10.61, 1.92], "O21": [5.95, 9.19, 9.76], "O22": [2.27, 7.54, 5.86], "O23": [11.0, 1.79, 0.74], "O25": [8.36, 2.44, 1.4], "O27": [0.18, 2.49, 6.91], "O28": [4.82, 2.81, 9.31], "O29": [0.61, 4.57, 2.36], "O30": [4.89, 6.68, 1.3], "O31": [3.55, 0.01, 11.05], "O32": [8.38, 7.86, 1.85], "O33": [3.19, 2.59, 0.24], "O34": [0.79, 10.66, 7.15], "O35": [2.29, 5.39, 7.36], "O36": [8.24, 8.19, 10.74], "O39": [2.4, 3.09, 8.73], "O40": [7.43, 5.23, 0.25], "O41": [5.81, 8.22, 4.06], "O44": [4.2, 1.57, 5.36], "O47": [0.15, 3.66, 10.85], "O49": [8.94, 5.79, 9.63], "O50": [8.66, 3.73, 7.48], "O52": [8.23, 10.75, 10.76], "O54": [7.7, 7.69, 7.64], "O55": [9.31, 3.95, 4.62], "O57": [9.7, 1.66, 9.12], "O58": [6.34, 5.33, 3.22], "O60": [9.43, 6.04, 6.67], "O61": [4.11, 5.06, 10.26], "O62": [8.97, 5.27, 2.13], "O64": [0.1, 7.86, 8.01], "O65": [10.21, 9.78, 1.87], "O66": [6.93, 2.76, 3.83], "O68": [10.87, 6.51, 0.27], "O69": [5.6, 3.76, 1.18], "Sn70": [4.41, 5.13, 2.34], "Sn71": [-0.12, 5.57, 10.14], "Sn74": [3.87, 4.52, 8.36], "Sn76": [9.27, 2.03, -0.32], "Sn77": [7.41, 4.02, 2.1], "Sn81": [1.59, 3.24, 1.11], "Sn82": [7.99, 1.94, 7.95], "Sn84": [5.9, 3.98, 10.49], "Sn85": [9.45, 8.07, 6.6], "Sn87": [5.52, 3.37, 5.26], "Sn88": [7.78, 5.55, 7.82], "Sn89": [11.43, 9.88, 8.55], "Sn90": [9.53, 8.54, 3.38], "Sn92": [8.07, 1.21, 4.38], "Sn93": [8.24, 9.67, 0.9], "Sn94": [10.32, 4.26, 6.31], "Sn98": [2.02, 7.27, 7.92], "Sn99": [3.13, 0.9, 3.75], "Sn100": [5.52, 1.03, 0.67], "Sn101": [2.44, 9.66, 0.23], "Sn102": [7.71, 9.32, 9.04], "Sn103": [1.34, 6.48, 2.11]}}, {"charge": "−1", "unpaired_electrons": 1, "carriers": "some spread over the cell", "O_atoms_that_moved_over_1.2_angstrom_and_may_have_moved_the_defect": 3, "atoms_with_most_spin": [{"atom": "Sn92", "spin": 0.03, "from_where_the_vacancy_was_made_angstrom": 3.6, "bonds": "O at 1.99, O at 2.00, O at 2.03, O at 2.06, O at 2.09 Å"}], "unpaired_electrons_tried_in_either_method": [1], "starts": {"HSE06": 1, "r²SCAN": 33}, "largest_force_ev_per_angstrom": 0.028, "relaxed_positions_of_atoms_that_moved_over_0.15_angstrom": {"O1": [4.81, 9.3, 6.71], "O2": [3.85, 9.77, 3.91], "O4": [9.42, 9.64, 8.04], "O5": [6.12, 5.02, 8.73], "O6": [8.42, 7.49, 4.75], "O9": [4.83, 11.64, 2.46], "O10": [2.27, 9.13, 8.59], "O11": [1.26, 0.96, 9.73], "O12": [7.5, 2.71, 9.92], "O13": [6.33, 2.29, 6.78], "O14": [0.36, 9.41, 10.75], "O16": [6.27, -0.9, 1.36], "O17": [4.05, 4.0, 3.94], "O18": [7.03, 0.17, 8.08], "O19": [1.64, 6.43, 9.88], "O20": [2.08, 10.61, 1.91], "O21": [5.95, 9.16, 9.75], "O22": [2.26, 7.54, 5.86], "O23": [11.01, 1.8, 0.74], "O25": [8.35, 2.42, 1.4], "O27": [0.19, 2.49, 6.9], "O28": [4.82, 2.81, 9.3], "O29": [0.62, 4.57, 2.36], "O30": [4.9, 6.69, 1.29], "O31": [3.55, 0.02, 11.05], "O32": [8.38, 7.86, 1.85], "O33": [3.19, 2.6, 0.23], "O34": [0.81, 10.66, 7.15], "O35": [2.28, 5.37, 7.34], "O36": [8.25, 8.19, 10.73], "O38": [6.46, 0.13, 5.07], "O39": [2.4, 3.1, 8.73], "O40": [7.42, 5.22, 0.25], "O41": [5.79, 8.21, 4.04], "O44": [4.21, 1.57, 5.36], "O47": [0.16, 3.67, 10.84], "O49": [8.93, 5.78, 9.63], "O50": [8.66, 3.73, 7.47], "O52": [8.24, 10.75, 10.74], "O54": [7.7, 7.68, 7.65], "O55": [9.31, 3.94, 4.61], "O57": [9.71, 1.66, 9.11], "O58": [6.33, 5.34, 3.22], "O60": [9.42, 6.04, 6.66], "O61": [4.11, 5.05, 10.27], "O62": [8.97, 5.27, 2.12], "O64": [0.09, 7.85, 8.02], "O65": [10.21, 9.79, 1.85], "O66": [6.92, 2.76, 3.83], "O68": [10.88, 6.51, 0.27], "O69": [5.59, 3.76, 1.19], "Sn70": [4.41, 5.14, 2.34], "Sn71": [-0.12, 5.57, 10.13], "Sn74": [3.88, 4.55, 8.36], "Sn76": [9.27, 2.03, -0.33], "Sn77": [7.41, 4.01, 2.11], "Sn81": [1.6, 3.25, 1.1], "Sn82": [8.0, 1.93, 7.95], "Sn84": [5.9, 3.97, 10.49], "Sn85": [9.45, 8.07, 6.59], "Sn86": [3.97, 8.3, 5.22], "Sn87": [5.52, 3.37, 5.26], "Sn88": [7.78, 5.55, 7.82], "Sn89": [11.44, 9.88, 8.53], "Sn90": [9.53, 8.54, 3.37], "Sn92": [8.07, 1.21, 4.37], "Sn93": [8.26, 9.67, 0.9], "Sn94": [10.31, 4.25, 6.3], "Sn95": [4.25, 9.08, 8.86], "Sn98": [2.01, 7.25, 7.9], "Sn99": [3.13, 0.91, 3.75], "Sn100": [5.53, 1.02, 0.66], "Sn101": [2.45, 9.66, 0.22], "Sn102": [7.72, 9.32, 9.04]}}, {"charge": "−2", "unpaired_electrons": 0, "carriers": "some spread over the cell", "O_atoms_that_moved_over_1.2_angstrom_and_may_have_moved_the_defect": 3, "unpaired_electrons_tried_in_either_method": [0], "starts": {"HSE06": 1, "r²SCAN": 43}, "largest_force_ev_per_angstrom": 0.04, "relaxed_positions_of_atoms_that_moved_over_0.15_angstrom": {"O1": [4.8, 9.29, 6.7], "O2": [3.84, 9.78, 3.9], "O4": [9.43, 9.65, 8.04], "O5": [6.11, 5.02, 8.73], "O6": [8.41, 7.51, 4.75], "O9": [4.84, 11.64, 2.45], "O10": [2.27, 9.12, 8.59], "O11": [1.26, 0.96, 9.72], "O12": [7.5, 2.71, 9.91], "O13": [6.32, 2.28, 6.78], "O14": [0.37, 9.42, 10.75], "O16": [6.28, -0.9, 1.35], "O17": [4.04, 4.03, 3.95], "O18": [7.03, 0.16, 8.07], "O19": [1.65, 6.43, 9.87], "O20": [2.08, 10.62, 1.9], "O21": [5.95, 9.16, 9.74], "O22": [2.24, 7.55, 5.85], "O23": [11.02, 1.81, 0.73], "O25": [8.36, 2.42, 1.4], "O27": [0.19, 2.49, 6.9], "O28": [4.82, 2.8, 9.3], "O29": [0.63, 4.58, 2.35], "O30": [4.91, 6.7, 1.28], "O31": [3.55, 0.03, 11.05], "O32": [8.38, 7.86, 1.84], "O33": [3.19, 2.61, 0.22], "O34": [0.83, 10.67, 7.14], "O35": [2.29, 5.38, 7.33], "O36": [8.25, 8.19, 10.72], "O38": [6.47, 0.13, 5.07], "O39": [2.41, 3.1, 8.72], "O40": [7.42, 5.21, 0.25], "O41": [5.76, 8.19, 4.02], "O44": [4.21, 1.57, 5.35], "O47": [0.17, 3.68, 10.83], "O52": [8.24, 10.75, 10.73], "O54": [7.71, 7.69, 7.65], "O57": [9.71, 1.66, 9.1], "O58": [6.33, 5.35, 3.21], "O60": [9.42, 6.04, 6.64], "O61": [4.11, 5.05, 10.27], "O62": [8.98, 5.26, 2.11], "O64": [0.09, 7.84, 8.04], "O65": [10.21, 9.79, 1.84], "O66": [6.91, 2.77, 3.82], "O68": [10.88, 6.52, 0.26], "O69": [5.59, 3.77, 1.19], "Sn70": [4.42, 5.16, 2.34], "Sn71": [-0.12, 5.59, 10.12], "Sn74": [3.88, 4.56, 8.36], "Sn76": [9.28, 2.03, -0.33], "Sn77": [7.41, 4.01, 2.11], "Sn81": [1.6, 3.26, 1.1], "Sn82": [8.0, 1.92, 7.94], "Sn84": [5.9, 3.96, 10.49], "Sn85": [9.45, 8.08, 6.59], "Sn86": [3.95, 8.3, 5.19], "Sn87": [5.52, 3.36, 5.27], "Sn88": [7.77, 5.55, 7.82], "Sn89": [11.44, 9.88, 8.53], "Sn90": [9.53, 8.55, 3.37], "Sn92": [8.07, 1.22, 4.36], "Sn93": [8.26, 9.67, 0.89], "Sn94": [10.31, 4.25, 6.29], "Sn95": [4.26, 9.08, 8.84], "Sn98": [2.0, 7.25, 7.9], "Sn99": [3.14, 0.91, 3.74], "Sn100": [5.55, 1.02, 0.66], "Sn101": [2.45, 9.67, 0.22], "Sn102": [7.73, 9.32, 9.04]}}]}